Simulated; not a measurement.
{"material": "ZnO with La on 12.5% of the cation sites and compensating vacancies on 6.25% of the cation sites, stress-free", "wanted": "its permittivity, stiffness and piezoelectric constants", "series": ["ZnO with 6 X on cation sites and 3 cation vacancies, in a cell of 48 formula units, stress-free: the element X changes", "ZnO with 2n La on cation sites and n cation vacancies, in a cell of 48 formula units, stress-free: the number n changes"], "method": "Plane-wave PAW DFT in our DFT code, at 0 K, in a neutral periodic cell of 48 formula units, Zn39La6O48, with a smooth cutoff centred at 570 eV (510 in HSE06). Structures were searched with the learned potential PET-MAD, and relaxed on the forces of r²SCAN+rVV10. The cations are in one fixed quasi-random arrangement. Vacancies and guest anions are on the lowest sites that a search of the stress-free phase found. The cell's a and c are relaxed, and it keeps its hexagonal shape. Values in r²SCAN, PBEsol, LDA and HSE06 are each relaxed again in that functional, on its own lattice. Gaps are between the last filled and the first empty level on four k-points that include Γ, after a search for lower electronic states. Optical permittivities and Born charges are by perturbation theory, on k-points that our DFT code refines. The ions' harmonic response, the stiffness and the Berry phases are by finite differences on a shifted 2×2×2 k-mesh, and in HSE06 on those four points.", "definitions": "Permittivities are relative and at fixed strain, stiffnesses are at fixed field, and piezoelectric constants are the proper ones. All are those of one domain, with no part from moving walls, hopping defects or a change of phase. Axis 3 is c, from a cation to the anion that it bonds along c, and the tensors are averaged about it. d33f = e33/C33 and e31f = e31 − e33·C13/C33 are a clamped film's, kt² = e33²/(e33² + ε₀·ε33·C33), and the sound speed is the longitudinal one at open circuit. The effective polar frequency is that at which one vibration with all the Born charges' strength would give the ions' part of the permittivity. The shifts are means along axis 3, for a field or a strain along it, and linearity is tested only there. Coordinations are Hoppe's effective ones.", "known_errors": ["Mean errors of r²SCAN+rVV10 against measurements at room temperature, with marks that were set beforehand: undoped wurtzites' stiffness, 5% on 15 values (mark 10%); undoped wurtzites' piezoelectric constants, 17% on 6 values (mark 20%); undoped wurtzites' static permittivity, 8% on 5 values (mark 15%); d33 in wurtzite alloys other than AlScN, 57% on 4 values (mark 30%), which misses; their gain in d33, 37% on 6 changes with doping (mark 50%); wurtzites' optical permittivity, 12% on 11 values (mark 10%) and 37% on 5 changes with doping (mark 50%), which misses.", "For ZnO and its alloys alone, the sizes were off by these amounts: static permittivity +12 to +18% (2 values); constants e +9 to +43% (3 values); constants d +71 to +122% (2 values); stiffness −19 to +14% (5 values); optical permittivity +13 to +20% (7 values).", "Most alloys' measured values are films' or resonators', and laboratories differ by up to about half, so that error may not all be the method's. Strained films, GaN's piezoelectric constants and hosts other than AlN, GaN and ZnO weren't checked against measurements.", "Against denser k-meshes, in three alloys, the semilocal permittivities, stiffnesses and e33 moved by 0.2% at most, and the shears' e by under 2%.", "In 8 polar cells VASP, along our DFT code's patterns of shifts, differed on average by 12.6% in the ions' part of ε33, 1.2% in e33 and 0.3% in C33.", "In 12 nitride alloys, the standard deviation between two or three quasi-random arrangements was 0 to 8% in e33, 1 to 12% in d33f and 0 to 5% in ε33."], "doubts": ["Some of these results are doubtful; see the notes after them."], "phases": {"wurtzite": {"static_permittivity_33": {"r²SCAN+rVV10": 12.46, "r²SCAN": 12.6, "PBEsol": 13.51, "LDA": 12.8, "HSE06": 12.01}, "static_permittivity_11": {"r²SCAN+rVV10": 13.25, "r²SCAN": 12.67, "PBEsol": 13.42, "LDA": 13.64, "HSE06": 11.6}, "optical_permittivity_33": {"r²SCAN+rVV10": 4.28, "r²SCAN": 4.23, "PBEsol": 4.8, "LDA": 4.73, "HSE06": 3.79}, "optical_permittivity_11": {"r²SCAN+rVV10": 4.21, "r²SCAN": 4.16, "PBEsol": 4.71, "LDA": 4.64, "HSE06": 3.73}, "e33_C_per_m2": {"r²SCAN": 1.3, "PBEsol": 1.3, "HSE06": 1.13}, "e31_C_per_m2": {"r²SCAN": -0.47, "PBEsol": -0.47, "HSE06": -0.48}, "e15_C_per_m2": {"r²SCAN": -0.55, "PBEsol": -0.53, "HSE06": -0.46}, "d33_pm_per_V": {"r²SCAN": 15.3, "PBEsol": 15.9, "HSE06": 12.5}, "d31_pm_per_V": {"r²SCAN": -7.0, "PBEsol": -7.4, "HSE06": -5.9}, "d15_pm_per_V": {"r²SCAN": -16.8, "PBEsol": -16.9, "HSE06": -12.7}, "d33f_pm_per_V": {"r²SCAN": 7.81, "PBEsol": 8.06, "HSE06": 6.63}, "e31f_C_per_m2": {"r²SCAN": -1.16, "PBEsol": -1.17, "HSE06": -1.05}, "thickness_coupling_kt2_percent": {"r²SCAN": 8.4, "PBEsol": 8.1, "HSE06": 6.6}, "C33_GPa": {"r²SCAN": 167, "PBEsol": 162, "HSE06": 170}, "C11_GPa": {"r²SCAN": 155, "PBEsol": 151, "HSE06": 164}, "C12_GPa": {"r²SCAN": 103, "PBEsol": 99, "HSE06": 100}, "C13_GPa": {"r²SCAN": 88, "PBEsol": 86, "HSE06": 85}, "C44_GPa": {"r²SCAN": 33, "PBEsol": 31, "HSE06": 37}, "sound_speed_along_c_km_per_s": {"r²SCAN": 5.62, "PBEsol": 5.51, "HSE06": 5.66}, "gap_eV": {"r²SCAN+rVV10": 1.7, "r²SCAN": 1.67, "PBEsol": 1.17, "LDA": 1.29, "HSE06": 2.78}, "lattice_constants_A": {"r²SCAN+rVV10": [3.286, 5.262], "r²SCAN": [3.3, 5.283], "PBEsol": [3.291, 5.273], "LDA": [3.248, 5.212], "HSE06": [3.314, 5.298]}, "no_value": {"r²SCAN+rVV10": "It's unstable against some strain, so nothing that rests on its stiffness is given.", "LDA": "It's unstable against some strain, so nothing that rests on its stiffness is given."}, "what_explains_them_in_r²SCAN+rVV10": {"c_over_a": 1.601, "mean_u": 0.379, "least_and_most_buckling_of_a_column_A": [0.44, 0.79], "volume_per_cation_site_A3": 24.6, "density_g_per_cm3": 5.837, "by_element": {"Zn": {"coordination": 4.0, "bond_A": 1.973, "bader_charge_e": 1.28, "born_charge_11_33_e": [2.06, 2.11], "shift_against_O_pm_per_MV_per_cm": 0.45}, "La": {"coordination": 4.9, "bond_A": 2.363, "bader_charge_e": 2.11, "born_charge_11_33_e": [4.03, 4.13], "shift_against_O_pm_per_MV_per_cm": 0.71}, "O": {"coordination": 3.5, "bond_A": 1.989, "bader_charge_e": -1.3, "born_charge_11_33_e": [-2.18, -2.23]}}, "largest_shear_stress_that_the_held_shape_leaves_GPa": 1.0, "vacancies'_and_guest_anions'_sites": [{"what": "cation vacancy", "bonded_sites": ["O", "O", "O", "O"], "nearest_dopant_A": 3.2, "nearest_vacancy_A": 5.3}, {"what": "cation vacancy", "bonded_sites": ["O", "O", "O", "O"], "nearest_dopant_A": 3.2, "nearest_vacancy_A": 3.3}, {"what": "cation vacancy", "bonded_sites": ["O", "O", "O", "O"], "nearest_dopant_A": 3.2, "nearest_vacancy_A": 3.3}], "effective_polar_frequency_11_33_per_cm": [287, 308], "ions'_part_of_the_permittivity_33": {"linear": 8.18, "between fields of ±1 MV/cm": 8.19}}}}, "changes": {"from": "ZnO, stress-free", "the wurtzite phase's static permittivity along c": {"r²SCAN+rVV10": 2.94, "r²SCAN": 2.95, "PBEsol": 2.65, "LDA": 2.69, "HSE06": 2.97, "methods_agree_on_the_sign": "yes"}, "the wurtzite phase's e33, in C/m²": {"r²SCAN": 0.04, "PBEsol": 0.05, "HSE06": -0.03, "methods_agree_on_the_sign": "no"}, "the wurtzite phase's d33 with its plane clamped, in pm/V": {"r²SCAN": 2.1, "PBEsol": 2.31, "HSE06": 1.33, "methods_agree_on_the_sign": "yes"}, "the wurtzite phase's thickness coupling kt², in %": {"r²SCAN": 0.6, "PBEsol": 1.2, "HSE06": -0.5, "methods_agree_on_the_sign": "no"}, "the wurtzite phase's C33, in GPa": {"r²SCAN": -54, "PBEsol": -55, "HSE06": -49, "methods_agree_on_the_sign": "yes"}}, "r²SCAN+rVV10_structure_of_the_wurtzite_phase": {"cell_A": [[9.858, 0.0, 0.0], [0.0, 11.383, 0.0], [0.0, 0.0, 10.524]], "fractional_positions": {"Zn": "0.0012 0.0024 0.9968; 0.1617 0.2581 0.0101; 0.0021 0.1425 0.2446; 0.9883 0.0021 0.5034; 0.1360 0.2598 0.4905; 0.0089 0.1642 0.7450; 0.0292 0.5075 0.9743; 0.1657 0.7557 0.0125; 0.0124 0.6790 0.2481; 0.1754 0.9320 0.2520; 0.9859 0.5136 0.5265; 0.1530 0.7672 0.4899; 0.9809 0.6747 0.7473; 0.1527 0.9157 0.7622; 0.3335 0.0105 0.9921; 0.5129 0.2444 0.0061; 0.3221 0.1902 0.2375; 0.5539 0.3992 0.2310; 0.5241 0.2646 0.4867; 0.3476 0.4982 0.0335; 0.4980 0.7582 0.9988; 0.3366 0.6934 0.2474; 0.4957 0.9389 0.2532; 0.4978 0.7625 0.5120; 0.5097 0.9132 0.7626; 0.6716 0.0024 0.0024; 0.8399 0.2447 0.9852; 0.6779 0.1594 0.2479; 0.6735 0.0001 0.5015; 0.8283 0.2539 0.5073; 0.6658 0.1642 0.7428; 0.8525 0.4151 0.7508; 0.6782 0.4848 0.9730; 0.8403 0.7520 0.9955; 0.8352 0.9165 0.2496; 0.6684 0.5010 0.5344; 0.8291 0.7532 0.5089; 0.6659 0.6631 0.7610; 0.8302 0.9199 0.7542", "La": "0.3349 0.0508 0.5377; 0.3404 0.3121 0.7712; 0.3171 0.4766 0.4184; 0.3062 0.6365 0.7462; 0.9352 0.3963 0.2525; 0.6581 0.6503 0.2456", "O": "0.0014 0.9864 0.1835; 0.1426 0.2533 0.1925; 0.9826 0.1633 0.4309; 0.1010 0.4119 0.4251; 0.9937 0.9970 0.6906; 0.1764 0.2032 0.6576; 0.0107 0.1657 0.9324; 0.1986 0.4195 0.9398; 0.0508 0.5373 0.1582; 0.1729 0.7683 0.1983; 0.9915 0.6715 0.4370; 0.1582 0.9327 0.4396; 0.0111 0.5124 0.7051; 0.1385 0.7612 0.6764; 0.0082 0.6784 0.9324; 0.1683 0.9184 0.9492; 0.3327 0.0203 0.1936; 0.5097 0.2405 0.1916; 0.3297 0.2365 0.4200; 0.5464 0.4186 0.4182; 0.3318 0.9698 0.7249; 0.4980 0.2039 0.6554; 0.3346 0.1784 0.9581; 0.5008 0.4099 0.9504; 0.4107 0.5317 0.2069; 0.4913 0.7796 0.1857; 0.3279 0.6896 0.4423; 0.5054 0.9234 0.4424; 0.3429 0.4732 0.6367; 0.5027 0.7471 0.7002; 0.3330 0.6660 0.9658; 0.5038 0.9231 0.9489; 0.6709 0.9963 0.1900; 0.8406 0.2207 0.1708; 0.6754 0.1625 0.4344; 0.8288 0.4218 0.4608; 0.6667 0.9954 0.6892; 0.8381 0.2467 0.6938; 0.6708 0.1648 0.9315; 0.8600 0.4126 0.9403; 0.7141 0.4719 0.1658; 0.8471 0.7558 0.1842; 0.6600 0.6686 0.4655; 0.8317 0.9135 0.4380; 0.6851 0.5013 0.7149; 0.8198 0.7568 0.6952; 0.6670 0.6661 0.9572; 0.8349 0.9188 0.9415"}}, "notes_on_the_results": {"doubts": ["In r²SCAN+rVV10 and LDA the wurtzite cell would deform if it were wholly free, so its permittivity is only that of a held cell.", "The wurtzite phase's softest strain has a modulus of 14 GPa in r²SCAN, 15 GPa in PBEsol and 24 GPa in HSE06, so the constants d that involve it are uncertain."]}, "run_times": ["one phase's search with PET-MAD, and its r²SCAN+rVV10 relaxations in our DFT code, 2 runs (93 atoms): 541 to 3,183 s each on 8 vCPUs (AMD EPYC).", "r²SCAN+rVV10 relaxations and responses to fields and strains, for 1 phase, in our DFT code (93 atoms): 12,095 s on 16 vCPUs (Intel Xeon).", "the phases relaxed again in r²SCAN, in our DFT code, with steps from PET-MAD (93 atoms): 125 s on 8 vCPUs (Intel Xeon).", "r²SCAN relaxations and responses to fields and strains, for 1 phase, in our DFT code (93 atoms): 2,562 s on 16 vCPUs (AMD EPYC).", "the phases relaxed again in PBEsol, in our DFT code, with steps from PET-MAD (93 atoms): 70 s on 8 vCPUs (AMD EPYC).", "PBEsol relaxations and responses to fields and strains, for 1 phase, in our DFT code (93 atoms): 6,230 s on 16 vCPUs (Intel Xeon).", "the phases relaxed again in LDA, in our DFT code, with steps from PET-MAD (93 atoms): 76 s on 8 vCPUs (Intel Xeon).", "LDA relaxations and responses to fields and strains, for 1 phase, in our DFT code (93 atoms): 3,371 s on 16 vCPUs (Intel Xeon).", "HSE06 relaxations and responses to fields and strains, for 1 phase, in our DFT code (93 atoms): 13,222 s on 16 vCPUs (AMD EPYC)."]}